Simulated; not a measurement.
{"formula": "RbCuHfSe3", "space_group": "P2_1/m", "property": "band gap", "method": {"name": "HSE06, without phonons or spin–orbit coupling, but for the values that name the coupling", "program": "dft", "known_error": "In our tests on nine compounds of Cu with an early transition metal, HSE06 was usually too wide, by 0.3 eV on average, and in two such oxides of Ag it was within 0.25."}, "notes": ["The change that spin–orbit coupling makes to the gap is from HSE06 made self-consistent with it.", "Coordinates of k are in the reciprocal axes of the conventional cell."], "values": {"band_gap_eV": 1.1, "gap_type": "indirect", "valence_top_at": "Γ", "conduction_bottom_at": "zone-boundary point k = (0, 0, 0.5)", "least_direct_gap_eV": 1.14, "least_direct_gap_at": "Γ", "band_gap_with_spin_orbit_eV": 1.08, "least_direct_gap_with_spin_orbit_eV": 1.11}, "measured": ["Measured on RbHfCuSe3 (Cmcm): band gap 1.2 eV (powder, diffuse reflectance)."], "structure": {"cell": {"a": 8.905, "b": 3.88, "c": 9.626, "beta": 112.83}, "sites": [["Rb", "2e", 0.2285, 0.25, 0.2593], ["Cu", "2e", 0.0815, 0.25, 0.5991], ["Hf", "2e", 0.6892, 0.25, 0.1637], ["Se", "2e", 0.1169, 0.25, 0.8622], ["Se", "2e", 0.5302, 0.25, 0.8545], ["Se", "2e", 0.7791, 0.25, 0.4539]], "relaxed_in": "r²SCAN+rVV10", "starting_structure": "a calculated one from the Alexandria database"}, "ground_state": {"method": "r²SCAN+rVV10", "program": "dft", "energy_above_hull_meV_per_atom": 0, "band_gap_eV": 0.53, "band_gap_with_spin_orbit_eV": 0.52, "magnetic_order": "none"}, "run_times": {"this_property": ["HSE06 single point with band energies, 2 runs (12 atoms): 26 s (18 k-points, bands at 1 k-point) and 1.8 min (63 k-points, bands at 4 k-points) on 16 vCPUs (Intel Xeon).", "HSE06+SOC single point with band energies (12 atoms, 18 k-points, bands at 1 k-point): 1.7 min on 32 vCPUs (Intel Xeon).", "Together these used 91 vCPU-minutes."]}}